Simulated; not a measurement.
{"material": "monolayer PdSe₂ on Ti(10-11)", "family": "contacts to monolayer semiconductors", "design": {"channel": "PdSe2", "contact": "Ti", "face": "(10-11)"}, "system": "monolayer PdSe₂ on Ti(10-11)", "channel": "PdSe₂", "contact": "Ti", "contact_structure": "hcp", "contact_face": "(10-11)", "method": "One unstrained sheet on a slab of the contact, relaxed in r²SCAN+rVV10 by our DFT code, with 0.1 eV of Gaussian smearing, from a structure that the learned potential PET-MAD had chosen and relaxed. The free sheet's HSE06 band edges, with spin–orbit shifts from r²SCAN in VASP, are placed by the electrostatic potential at the sheet's innermost atoms. The values are the cells' weighted mean.", "check_against_measurements": {"summary": "Against published spectra of 18 monolayers on clean conductors (such as those of Bruix et al.), hole barriers were 0.20 eV off (root mean square, and 0.64 at worst), and the change from one channel to another 0.13 eV off, while three monolayer transistors' electron barriers (Xing et al. and Liu et al.) were 0.16 to 0.63 eV under the calculated ones. The change from one contact to another is much less sure: in those spectra it was 0.23 eV off, no better than predicting no change (0.20), and in devices, mostly of thicker flakes that were calculated as one sheet, it was 0.34 eV off against 0.42, a gain that rests on one laboratory's series, with only 5 of 14 large calculated changes measured at half their size or more. One more measured contact gave no result, as its relaxation didn't settle. A later comparison, with one spectrum each of MoSSe, WSSe, PtTe₂, phosphorene, arsenene and PbI₂ (such as that of Sakano et al.), was worse: their hole barriers were 0.38 eV off (0.73 for phosphorene), and a change of channel 0.41 eV, against 0.73 for predicting none. Beyond those, only the dichalcogenides of Mo and W, PtSe₂, InSe and GaSe were compared. The other properties, the metallic compounds and most of the other contacts weren't.", "properties": {"electron barrier": {"bar": "missed, with an error of 0.23 eV in a change of contact in spectra, against 0.20 for predicting no change, though it met the bar in devices and, over all the spectra, for a change of channel", "least_change_taken_as_resolved": "0.45 eV"}, "hole barrier": {"bar": "missed, with an error of 0.23 eV in a change of contact in spectra, against 0.20 for predicting no change, though it met the bar in devices and, over all the spectra, for a change of channel", "least_change_taken_as_resolved": "0.45 eV"}}, "failed": {"a barrier's change between two contacts, against spectra": "an error in a change of 0.23 eV, against a bar of 0.40 and 0.20 for predicting no change, though it beat that against devices"}}, "limits": "This is an ideal, clean and static contact to an undoped sheet, unlike a metal that is evaporated straight onto one. The free sheet's edges are moved rigidly, which leaves out the contact's screening of the gap and the mixing of their states. Barriers read from transistors can be far lower. Only pure Fe, Co and Ni have spin, and no charge density wave is looked for, though a contact's free top layer can relax into one. The sheet can shift one thin slab's work function by up to about 0.3 eV.", "caution": "Some of these results are doubtful; see the notes after them.", "definitions": "The electron barrier is the sheet's conduction edge less the Fermi level, and the hole barrier the Fermi level less its valence edge. The spacing is between the two facing planes of atoms. The work of separation parts the two without letting either relax.", "free_sheet": {"structure": "pentagonal", "lattice_A": [5.642, 5.847], "ionisation_energy_eV": 5.971, "electron_affinity_eV": 3.726}, "values": {"electron_barrier_eV": 1.164, "hole_barrier_eV": 1.081, "work_function_of_slab_underside_eV": 4.332, "vacuum_level_change_on_adding_sheet_eV": 1.026, "rigid_work_of_separation_J_per_m2": 6.811, "spacing_between_outer_planes_A": 1.333}, "cells": [{"contact_thickness": "8 planes", "contact_strains": [-0.0095, -0.0416], "area_A2": 131.93, "weight": 0.5, "values": {"electron_barrier_eV": 1.166, "hole_barrier_eV": 1.079, "work_function_of_slab_underside_eV": 4.336, "vacuum_level_change_on_adding_sheet_eV": 1.022, "rigid_work_of_separation_J_per_m2": 6.805, "spacing_between_outer_planes_A": 1.334}, "largest_force_eV_per_A": 0.024, "structure_from_learned_potential": {"cell_A": [[11.283, 0.0, 0.0], [0.0, 11.693, 0.0], [0.0, 0.0, 26.257]], "symbols": ["Se", "Se", "Pd", "Pd", "Se", "Se", "Se", "Se", "Pd", "Pd", "Se", "Se", "Se", "Se", "Pd", "Pd", "Se", "Se", "Se", "Se", "Pd", "Pd", "Se", "Se", "Ti", "Ti", "Ti", "Ti", "Ti", "Ti", "Ti", "Ti", "Ti", "Ti", "Ti", "Ti", "Ti", "Ti", "Ti", "Ti", "Ti", "Ti", "Ti", "Ti", "Ti", "Ti", "Ti", "Ti", "Ti", "Ti", "Ti", "Ti", "Ti", "Ti", "Ti", "Ti", "Ti", "Ti", "Ti", "Ti", "Ti", "Ti", "Ti", "Ti", "Ti", "Ti", "Ti", "Ti", "Ti", "Ti", "Ti", "Ti", "Ti", "Ti", "Ti", "Ti", "Ti", "Ti", "Ti", "Ti", "Ti", "Ti", "Ti", "Ti", "Ti", "Ti", "Ti", "Ti", "Ti", "Ti", "Ti", "Ti", "Ti", "Ti", "Ti", "Ti"], "positions_A": [[10.784, 0.681, 16.832], [11.831, 3.68, 15.575], [13.064, 0.54, 15.785], [15.284, 4.536, 17.24], [14.112, 6.148, 15.764], [14.704, 2.394, 16.073], [10.443, 6.452, 18.058], [10.72, 8.772, 18.35], [11.582, 7.361, 15.975], [15.835, 11.779, 16.121], [12.509, 9.701, 15.654], [15.912, 9.311, 15.436], [16.868, 0.197, 18.485], [16.829, 3.4, 18.755], [17.936, 1.909, 17.084], [21.058, 5.312, 15.871], [17.571, 5.906, 15.571], [19.517, 3.347, 15.749], [16.529, 5.853, 18.948], [17.924, 8.897, 19.256], [18.018, 7.15, 17.576], [20.832, 10.206, 16.721], [19.11, 11.664, 15.578], [19.52, 8.341, 15.889], [9.295, 6.976, 14.032], [7.624, 1.755, 13.876], [6.378, 8.109, 14.005], [5.616, 3.465, 15.17], [6.464, 10.037, 17.196], [2.948, 4.175, 14.201], [2.825, 10.608, 13.952], [0.607, 5.656, 14.05], [-0.59, 0.106, 14.411], [0.033, 8.888, 13.68], [9.988, 3.437, 13.778], [8.616, 9.979, 13.808], [7.575, 4.886, 13.718], [5.912, 11.021, 13.885], [4.763, 5.982, 13.695], [4.014, 1.358, 13.767], [2.676, 7.833, 13.977], [1.238, 2.112, 13.782], [0.579, 6.897, 11.71], [10.609, 1.7, 11.71], [9.355, 8.196, 11.71], [8.102, 3.0, 11.71], [6.848, 9.496, 11.71], [5.594, 4.299, 11.71], [4.34, 10.795, 11.71], [3.087, 5.598, 11.71], [1.833, 0.401, 11.71], [1.93, 9.346, 11.62], [0.676, 4.149, 11.62], [10.705, 10.645, 11.62], [9.452, 5.448, 11.62], [8.198, 0.252, 11.62], [6.944, 6.748, 11.62], [5.691, 1.551, 11.62], [4.437, 8.047, 11.62], [3.183, 2.85, 11.62], [2.412, 7.298, 9.444], [1.159, 2.102, 9.444], [11.188, 8.598, 9.444], [9.934, 3.401, 9.444], [8.681, 9.897, 9.444], [7.427, 4.7, 9.444], [6.174, 11.196, 9.444], [4.92, 5.999, 9.444], [3.666, 0.802, 9.444], [3.763, 9.747, 9.113], [2.509, 4.55, 9.113], [1.255, 11.046, 9.113], [0.002, 5.85, 9.113], [10.031, 0.653, 9.113], [8.777, 7.149, 9.113], [7.524, 1.952, 9.113], [6.27, 8.448, 9.113], [5.016, 3.251, 9.113], [4.246, 7.7, 7.262], [2.992, 2.503, 7.262], [1.738, 8.999, 7.262], [0.484, 3.802, 7.262], [10.514, 10.298, 7.262], [9.26, 5.101, 7.262], [8.007, 11.597, 7.262], [6.753, 6.4, 7.262], [5.499, 1.203, 7.262], [5.596, 10.148, 7.0], [4.342, 4.951, 7.0], [3.088, 11.448, 7.0], [1.835, 6.251, 7.0], [0.581, 1.054, 7.0], [10.61, 7.55, 7.0], [9.357, 2.353, 7.0], [8.103, 8.849, 7.0], [6.849, 3.652, 7.0]]}, "structure_after_dft": {"cell_A": [[11.283, 0.0, 0.0], [0.0, 11.693, 0.0], [0.0, 0.0, 26.257]], "symbols": ["Se", "Se", "Pd", "Pd", "Se", "Se", "Se", "Se", "Pd", "Pd", "Se", "Se", "Se", "Se", "Pd", "Pd", "Se", "Se", "Se", "Se", "Pd", "Pd", "Se", "Se", "Ti", "Ti", "Ti", "Ti", "Ti", "Ti", "Ti", "Ti", "Ti", "Ti", "Ti", "Ti", "Ti", "Ti", "Ti", "Ti", "Ti", "Ti", "Ti", "Ti", "Ti", "Ti", "Ti", "Ti", "Ti", "Ti", "Ti", "Ti", "Ti", "Ti", "Ti", "Ti", "Ti", "Ti", "Ti", "Ti", "Ti", "Ti", "Ti", "Ti", "Ti", "Ti", "Ti", "Ti", "Ti", "Ti", "Ti", "Ti", "Ti", "Ti", "Ti", "Ti", "Ti", "Ti", "Ti", "Ti", "Ti", "Ti", "Ti", "Ti", "Ti", "Ti", "Ti", "Ti", "Ti", "Ti", "Ti", "Ti", "Ti", "Ti", "Ti", "Ti"], "positions_A": [[10.346, 0.679, 16.118], [11.914, 3.716, 15.713], [12.913, 0.64, 15.775], [16.035, 4.567, 16.592], [14.171, 6.131, 15.822], [14.82, 2.394, 15.984], [9.388, 6.182, 18.203], [10.841, 7.999, 18.189], [11.639, 7.348, 15.901], [15.54, 11.677, 16.004], [12.764, 9.658, 15.915], [15.879, 9.256, 15.333], [16.128, 0.036, 18.516], [17.283, 3.77, 18.625], [17.368, 1.958, 16.712], [21.164, 5.297, 15.919], [17.823, 6.113, 15.622], [19.462, 3.334, 15.737], [16.576, 5.999, 18.81], [18.232, 9.106, 19.382], [18.296, 7.328, 17.709], [21.612, 9.797, 16.162], [18.627, 11.577, 15.911], [19.58, 8.507, 15.808], [9.348, 6.943, 14.081], [8.32, 1.423, 14.105], [6.449, 8.182, 13.935], [5.756, 3.049, 14.322], [6.006, 10.005, 17.444], [3.072, 4.178, 14.148], [2.726, 10.534, 13.924], [0.694, 5.574, 14.005], [-0.242, -0.006, 13.931], [0.106, 8.852, 13.775], [10.082, 3.546, 13.794], [8.69, 10.099, 13.871], [7.623, 4.869, 13.763], [5.935, 11.129, 13.866], [4.855, 5.972, 13.866], [3.845, 1.245, 13.682], [2.692, 7.745, 13.913], [1.275, 2.286, 13.779], [0.579, 6.897, 11.745], [10.609, 1.7, 11.745], [9.355, 8.196, 11.745], [8.102, 3.0, 11.745], [6.848, 9.496, 11.745], [5.594, 4.299, 11.745], [4.34, 10.795, 11.745], [3.087, 5.598, 11.745], [1.833, 0.401, 11.745], [1.93, 9.346, 11.592], [0.676, 4.149, 11.592], [10.705, 10.645, 11.592], [9.452, 5.448, 11.592], [8.198, 0.252, 11.592], [6.944, 6.748, 11.592], [5.691, 1.551, 11.592], [4.437, 8.047, 11.592], [3.183, 2.85, 11.592], [2.412, 7.298, 9.506], [1.159, 2.102, 9.506], [11.188, 8.598, 9.506], [9.934, 3.401, 9.506], [8.681, 9.897, 9.506], [7.427, 4.7, 9.506], [6.174, 11.196, 9.506], [4.92, 5.999, 9.506], [3.666, 0.802, 9.506], [3.763, 9.747, 9.233], [2.509, 4.55, 9.233], [1.255, 11.046, 9.233], [0.002, 5.85, 9.233], [10.031, 0.653, 9.233], [8.777, 7.149, 9.233], [7.524, 1.952, 9.233], [6.27, 8.448, 9.233], [5.016, 3.251, 9.233], [4.246, 7.7, 7.349], [2.992, 2.503, 7.349], [1.738, 8.999, 7.349], [0.484, 3.802, 7.349], [10.514, 10.298, 7.349], [9.26, 5.101, 7.349], [8.007, 11.597, 7.349], [6.753, 6.4, 7.349], [5.499, 1.203, 7.349], [5.596, 10.148, 7.034], [4.342, 4.951, 7.034], [3.088, 11.448, 7.034], [1.835, 6.251, 7.034], [0.581, 1.054, 7.034], [10.61, 7.55, 7.034], [9.357, 2.353, 7.034], [8.103, 8.849, 7.034], [6.849, 3.652, 7.034]]}}, {"contact_thickness": "10 planes", "contact_strains": [-0.0095, -0.0416], "area_A2": 131.93, "weight": 0.5, "values": {"electron_barrier_eV": 1.162, "hole_barrier_eV": 1.083, "work_function_of_slab_underside_eV": 4.327, "vacuum_level_change_on_adding_sheet_eV": 1.031, "rigid_work_of_separation_J_per_m2": 6.817, "spacing_between_outer_planes_A": 1.333}, "largest_force_eV_per_A": 0.037, "structure_from_learned_potential": {"cell_A": [[11.283, 0.0, 0.0], [0.0, 11.693, 0.0], [0.0, 0.0, 28.566]], "symbols": ["Se", "Se", "Pd", "Pd", "Se", "Se", "Se", "Se", "Pd", "Pd", "Se", "Se", "Se", "Se", "Pd", "Pd", "Se", "Se", "Se", "Se", "Pd", "Pd", "Se", "Se", "Ti", "Ti", "Ti", "Ti", "Ti", "Ti", "Ti", "Ti", "Ti", "Ti", "Ti", "Ti", "Ti", "Ti", "Ti", "Ti", "Ti", "Ti", "Ti", "Ti", "Ti", "Ti", "Ti", "Ti", "Ti", "Ti", "Ti", "Ti", "Ti", "Ti", "Ti", "Ti", "Ti", "Ti", "Ti", "Ti", "Ti", "Ti", "Ti", "Ti", "Ti", "Ti", "Ti", "Ti", "Ti", "Ti", "Ti", "Ti", "Ti", "Ti", "Ti", "Ti", "Ti", "Ti", "Ti", "Ti", "Ti", "Ti", "Ti", "Ti", "Ti", "Ti", "Ti", "Ti", "Ti", "Ti", "Ti", "Ti", "Ti", "Ti", "Ti", "Ti", "Ti", "Ti", "Ti", "Ti", "Ti", "Ti", "Ti", "Ti", "Ti", "Ti", "Ti", "Ti", "Ti", "Ti", "Ti", "Ti", "Ti", "Ti"], "positions_A": [[10.816, 0.687, 19.015], [11.858, 3.688, 17.898], [13.113, 0.535, 18.01], [15.385, 4.485, 19.51], [14.153, 6.135, 18.095], [14.788, 2.381, 18.311], [10.381, 6.442, 20.367], [10.704, 8.76, 20.644], [11.556, 7.366, 18.31], [15.849, 11.74, 18.44], [12.563, 9.651, 17.97], [15.944, 9.272, 17.747], [16.916, 0.194, 20.777], [16.872, 3.356, 21.072], [17.931, 1.923, 19.338], [21.06, 5.298, 18.18], [17.587, 5.875, 17.863], [19.516, 3.332, 18.013], [16.579, 5.812, 21.243], [17.975, 8.849, 21.566], [18.084, 7.096, 19.881], [20.871, 10.194, 18.95], [19.091, 11.657, 17.942], [19.52, 8.335, 18.16], [9.321, 6.973, 16.333], [7.748, 1.671, 16.165], [6.404, 8.106, 16.28], [5.65, 3.419, 17.232], [6.482, 9.991, 19.513], [2.956, 4.191, 16.5], [2.878, 10.532, 16.27], [0.614, 5.655, 16.371], [-0.543, 0.094, 16.622], [0.042, 8.89, 15.995], [10.008, 3.45, 16.085], [8.622, 10.007, 16.116], [7.609, 4.918, 16.008], [5.923, 11.02, 16.203], [4.773, 5.98, 16.01], [3.984, 1.296, 16.026], [2.65, 7.778, 16.271], [1.237, 2.151, 16.077], [0.579, 6.897, 14.025], [10.609, 1.7, 14.025], [9.355, 8.196, 14.025], [8.102, 3.0, 14.025], [6.848, 9.496, 14.025], [5.594, 4.299, 14.025], [4.34, 10.795, 14.025], [3.087, 5.598, 14.025], [1.833, 0.401, 14.025], [1.93, 9.346, 13.894], [0.676, 4.149, 13.894], [10.705, 10.645, 13.894], [9.452, 5.448, 13.894], [8.198, 0.252, 13.894], [6.944, 6.748, 13.894], [5.691, 1.551, 13.894], [4.437, 8.047, 13.894], [3.183, 2.85, 13.894], [2.412, 7.298, 11.75], [1.159, 2.102, 11.75], [11.188, 8.598, 11.75], [9.934, 3.401, 11.75], [8.681, 9.897, 11.75], [7.427, 4.7, 11.75], [6.174, 11.196, 11.75], [4.92, 5.999, 11.75], [3.666, 0.802, 11.75], [3.763, 9.747, 11.505], [2.509, 4.55, 11.505], [1.255, 11.046, 11.505], [0.002, 5.85, 11.505], [10.031, 0.653, 11.505], [8.777, 7.149, 11.505], [7.524, 1.952, 11.505], [6.27, 8.448, 11.505], [5.016, 3.251, 11.505], [4.246, 7.7, 9.462], [2.992, 2.503, 9.462], [1.738, 8.999, 9.462], [0.484, 3.802, 9.462], [10.514, 10.298, 9.462], [9.26, 5.101, 9.462], [8.007, 11.597, 9.462], [6.753, 6.4, 9.462], [5.499, 1.203, 9.462], [5.596, 10.148, 9.105], [4.342, 4.951, 9.105], [3.088, 11.448, 9.105], [1.835, 6.251, 9.105], [0.581, 1.054, 9.105], [10.61, 7.55, 9.105], [9.357, 2.353, 9.105], [8.103, 8.849, 9.105], [6.849, 3.652, 9.105], [6.078, 8.101, 7.269], [4.825, 2.904, 7.269], [3.571, 9.4, 7.269], [2.318, 4.203, 7.269], [1.064, 10.699, 7.269], [11.093, 5.502, 7.269], [9.84, 0.305, 7.269], [8.586, 6.802, 7.269], [7.332, 1.605, 7.269], [7.429, 10.55, 7.0], [6.175, 5.353, 7.0], [4.921, 0.156, 7.0], [3.668, 6.652, 7.0], [2.414, 1.455, 7.0], [1.16, 7.951, 7.0], [11.19, 2.754, 7.0], [9.936, 9.25, 7.0], [8.682, 4.053, 7.0]]}, "structure_after_dft": {"cell_A": [[11.283, 0.0, 0.0], [0.0, 11.693, 0.0], [0.0, 0.0, 28.566]], "symbols": ["Se", "Se", "Pd", "Pd", "Se", "Se", "Se", "Se", "Pd", "Pd", "Se", "Se", "Se", "Se", "Pd", "Pd", "Se", "Se", "Se", "Se", "Pd", "Pd", "Se", "Se", "Ti", "Ti", "Ti", "Ti", "Ti", "Ti", "Ti", "Ti", "Ti", "Ti", "Ti", "Ti", "Ti", "Ti", "Ti", "Ti", "Ti", "Ti", "Ti", "Ti", "Ti", "Ti", "Ti", "Ti", "Ti", "Ti", "Ti", "Ti", "Ti", "Ti", "Ti", "Ti", "Ti", "Ti", "Ti", "Ti", "Ti", "Ti", "Ti", "Ti", "Ti", "Ti", "Ti", "Ti", "Ti", "Ti", "Ti", "Ti", "Ti", "Ti", "Ti", "Ti", "Ti", "Ti", "Ti", "Ti", "Ti", "Ti", "Ti", "Ti", "Ti", "Ti", "Ti", "Ti", "Ti", "Ti", "Ti", "Ti", "Ti", "Ti", "Ti", "Ti", "Ti", "Ti", "Ti", "Ti", "Ti", "Ti", "Ti", "Ti", "Ti", "Ti", "Ti", "Ti", "Ti", "Ti", "Ti", "Ti", "Ti", "Ti"], "positions_A": [[10.342, 0.645, 18.406], [11.916, 3.694, 17.99], [12.905, 0.637, 18.04], [16.037, 4.55, 18.89], [14.17, 6.113, 18.118], [14.832, 2.376, 18.265], [9.375, 6.156, 20.482], [10.837, 7.966, 20.461], [11.652, 7.332, 18.184], [15.532, 11.663, 18.291], [12.764, 9.64, 18.193], [15.876, 9.239, 17.622], [16.117, 0.02, 20.801], [17.296, 3.756, 20.914], [17.37, 1.944, 18.995], [21.168, 5.284, 18.19], [17.821, 6.087, 17.908], [19.469, 3.315, 18.022], [16.584, 5.982, 21.1], [18.239, 9.097, 21.661], [18.294, 7.318, 19.986], [21.611, 9.772, 18.452], [18.632, 11.555, 18.195], [19.58, 8.485, 18.086], [9.362, 6.936, 16.366], [8.326, 1.408, 16.394], [6.441, 8.164, 16.221], [5.766, 3.047, 16.612], [6.003, 9.995, 19.731], [3.082, 4.167, 16.438], [2.734, 10.525, 16.207], [0.708, 5.56, 16.284], [-0.252, -0.018, 16.212], [0.106, 8.848, 16.059], [10.084, 3.534, 16.073], [8.68, 10.081, 16.157], [7.63, 4.857, 16.047], [5.928, 11.116, 16.159], [4.846, 5.958, 16.166], [3.853, 1.236, 15.957], [2.691, 7.736, 16.219], [1.273, 2.277, 16.054], [0.579, 6.897, 14.039], [10.609, 1.7, 14.039], [9.355, 8.196, 14.039], [8.102, 3.0, 14.039], [6.848, 9.496, 14.039], [5.594, 4.299, 14.039], [4.34, 10.795, 14.039], [3.087, 5.598, 14.039], [1.833, 0.401, 14.039], [1.93, 9.346, 13.851], [0.676, 4.149, 13.851], [10.705, 10.645, 13.851], [9.452, 5.448, 13.851], [8.198, 0.252, 13.851], [6.944, 6.748, 13.851], [5.691, 1.551, 13.851], [4.437, 8.047, 13.851], [3.183, 2.85, 13.851], [2.412, 7.298, 11.803], [1.159, 2.102, 11.803], [11.188, 8.598, 11.803], [9.934, 3.401, 11.803], [8.681, 9.897, 11.803], [7.427, 4.7, 11.803], [6.174, 11.196, 11.803], [4.92, 5.999, 11.803], [3.666, 0.802, 11.803], [3.763, 9.747, 11.537], [2.509, 4.55, 11.537], [1.255, 11.046, 11.537], [0.002, 5.85, 11.537], [10.031, 0.653, 11.537], [8.777, 7.149, 11.537], [7.524, 1.952, 11.537], [6.27, 8.448, 11.537], [5.016, 3.251, 11.537], [4.246, 7.7, 9.536], [2.992, 2.503, 9.536], [1.738, 8.999, 9.536], [0.484, 3.802, 9.536], [10.514, 10.298, 9.536], [9.26, 5.101, 9.536], [8.007, 11.597, 9.536], [6.753, 6.4, 9.536], [5.499, 1.203, 9.536], [5.596, 10.148, 9.233], [4.342, 4.951, 9.233], [3.088, 11.448, 9.233], [1.835, 6.251, 9.233], [0.581, 1.054, 9.233], [10.61, 7.55, 9.233], [9.357, 2.353, 9.233], [8.103, 8.849, 9.233], [6.849, 3.652, 9.233], [6.078, 8.101, 7.362], [4.825, 2.904, 7.362], [3.571, 9.4, 7.362], [2.318, 4.203, 7.362], [1.064, 10.699, 7.362], [11.093, 5.502, 7.362], [9.84, 0.305, 7.362], [8.586, 6.802, 7.362], [7.332, 1.605, 7.362], [7.429, 10.55, 7.043], [6.175, 5.353, 7.043], [4.921, 0.156, 7.043], [3.668, 6.652, 7.043], [2.414, 1.455, 7.043], [1.16, 7.951, 7.043], [11.19, 2.754, 7.043], [9.936, 9.25, 7.043], [8.682, 4.053, 7.043]]}}], "notes_on_the_results": {"notes": ["in the first cell, the contact's top atoms have rearranged, by up to 3.34 Å over the learned potential's relaxation and DFT's, while the slab's underside was held flat, so the barriers and the step in the vacuum level include any change that this makes in the contact", "in the first cell, the atoms of the sheet's lowest plane lie from 0.90 to 1.55 Å over the contact's top plane, and the barriers are means over places that differ by up to 0.37 eV", "in the second cell, the contact's top atoms have rearranged, by up to 3.34 Å over the learned potential's relaxation and DFT's, while the slab's underside was held flat, so the barriers and the step in the vacuum level include any change that this makes in the contact", "in the second cell, the atoms of the sheet's lowest plane lie from 0.90 to 1.55 Å over the contact's top plane, and the barriers are means over places that differ by up to 0.37 eV", "a bond in the sheet has changed by over 10%, so the barriers only say where the free sheet's edges would lie"]}, "run_times": ["starting structure from the learned potential PET-MAD, 2 runs (96 to 114 atoms): 147 to 152 s each on 16 vCPUs (AMD EPYC).", "r²SCAN+rVV10 relaxation in our DFT code, 4 runs (96 to 114 atoms): 589 to 2,794 s each on 60 vCPUs (AMD EPYC, Intel Xeon).", "r²SCAN+rVV10 single point in our DFT code, 2 runs (96 to 114 atoms): 292 to 356 s each on 60 vCPUs (AMD EPYC, Intel Xeon).", "r²SCAN+rVV10 single points on the whole and its two parts in our DFT code, 2 runs (96 to 114 atoms): 195 to 417 s each on 60 vCPUs (AMD EPYC)."]}